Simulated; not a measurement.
{"material": "amorphous Tb₂O₃ on GaN", "family": "amorphous insulators on GaN and silicon carbide", "design": {"channel": "GaN", "host": "Tb", "guest": null, "share": 0.5, "nitrogen": 0}, "what": "one cell of amorphous Tb₂O₃", "formula": "Tb38O57", "method": "Quenched from the melt with the learned potential PET-MAD, which also gave the vibrations, and relaxed with its cell in r²SCAN (our DFT code). The gap with vibrations is from one snapshot, so its difference from the gap at rest is noisy. A gap is at Γ. It passes over one filled level for every 20 anions, and up to as many empty ones that are spread over fewer than ten atoms. The optical permittivity is from r²SCAN in VASP.", "check_against_measurements": {"summary": "Barriers for holes were compared with 18 photoemission values from three groups, mostly of simple oxides on GaN. A change of insulator within one group's values was 0.63 eV off, against 1.03 eV for predicting no change, but among the metal oxides alone it was hardly better than predicting no change. Barriers for electrons failed the same check (1.6 eV off, no better than no change), and oxynitrides, the interface's own dipole and the other properties are unchecked.", "properties": {"barrier for holes": {"bar": "missed, with an error in a change of 0.63 eV, where 0.5 was allowed and predicting no change gives 1.03", "least_change_taken_as_resolved": "0.65 eV"}}, "failed": {"barrier for electrons": "an error in a change of 1.63 eV, against a bar of 0.50 and 1.60 for predicting no change"}}, "known_limit": "Against 12 measured cases on GaN and SiC, ten of this method's conduction edges were within about 0.8 eV, as often high as low. MgO's was about 3 eV too low, and that of an oxide of Al and Ti 1.5 eV too high. So a change in the barrier for electrons between insulators was no better than predicting none. Where our DFT code holds a lanthanide's 4f shell in the core, it uses pslibrary's PAW files with an added f projector. That projector was set by agreement with VASP, so a repeat in VASP isn't wholly independent.", "caveats": ["The learned potential treated Tb as Y. DFT has Tb with its 4f shell in the core, so the edges leave out any 4f levels.", "By our own rule, a cell is partly crystallised if its cations' strongest Bragg peak is over half a perfect crystal's. Glassy ones have 0.15 to 0.4 of it, and some lie between.", "The hybrid's gaps of these glasses can miss those of real films by about 2 eV either way. Silica's is 9.9 eV against a measured 8.9 (Afanas'ev and Stesmans, 2000), and MgO's barriers on GaN are 2.3 eV for holes and 0.1 for electrons, against a measured 1.2 and 2.8 (Supardan and colleagues, 2019)."], "quench_ps": 13.8, "partly_crystallised": false, "density_g_cm3": 7.814, "optical_permittivity_zz": 3.879, "gap_ev": {"r2scan": 3.783, "hse06": 4.757, "dielectric_dependent_pbe0": 5.555, "dielectric_dependent_pbe0_with_vibrations": 5.3}, "cations": {"Tb": {"anions_around": 6.0, "median_bond_angstrom": 2.291}}, "largest_force_left_ev_angstrom": 0.024, "structure_from_learned_potential": {"lattice_angstrom": [[11.367, 0.0, 0.0], [0.0, 11.367, 0.0], [0.0, 0.0, 11.367]], "sites_fractional": [["O", 0.5545, 0.2468, 0.1809], ["Tb", 0.9227, 0.8273, 0.7358], ["O", 0.909, 0.2051, 0.7335], ["O", 0.7223, 0.9715, 0.6837], ["Tb", 0.4191, 0.8641, 0.9569], ["O", 0.3472, 0.5366, 0.3223], ["O", 0.7133, 0.7547, 0.3324], ["O", 0.4441, 0.7762, 0.3122], ["O", 0.7672, 0.9996, 0.3942], ["O", 0.1371, 0.5078, 0.0837], ["O", 0.0768, 0.4317, 0.33], ["O", 0.2687, 0.2571, 0.0468], ["O", 0.2813, 0.5632, 0.8244], ["Tb", 0.7533, 0.3181, 0.786], ["Tb", 0.5882, 0.5772, 0.0157], ["Tb", 0.1892, 0.7171, 0.8449], ["O", 0.2361, 0.9569, 0.5058], ["Tb", 0.3856, 0.1462, 0.1769], ["O", 0.5978, 0.5305, 0.3723], ["O", 0.2466, 0.2489, 0.5493], ["Tb", 0.9149, 0.2976, 0.3644], ["Tb", 0.2377, 0.4237, 0.4494], ["Tb", 0.6151, 0.8601, 0.2117], ["Tb", 0.1262, 0.3239, 0.1728], ["O", 0.1485, 0.1173, 0.8012], ["Tb", 0.1798, 0.9151, 0.1604], ["O", 0.7622, 0.2392, 0.4904], ["O", 0.7917, 0.1938, 0.2483], ["O", 0.4207, 0.5061, 0.0791], ["O", 0.5411, 0.6098, 0.8422], ["Tb", 0.903, 0.8022, 0.0188], ["Tb", 0.0587, 0.6058, 0.2456], ["O", 0.7575, 0.4675, 0.9153], ["Tb", 0.0794, 0.832, 0.4607], ["O", 0.9212, 0.371, 0.124], ["O", 0.5449, 0.9831, 0.8779], ["Tb", 0.4388, 0.4948, 0.7275], ["Tb", 0.7651, 0.5819, 0.2806], ["O", 0.3816, 0.0807, 0.715], ["O", 0.2775, 0.2741, 0.2958], ["O", 0.762, 0.9261, 0.0979], ["O", 0.9004, 0.6428, 0.135], ["Tb", 0.8554, 0.0942, 0.5774], ["Tb", 0.7143, 0.6147, 0.7562], ["O", 0.5137, 0.0707, 0.5171], ["O", 0.5374, 0.8248, 0.5379], ["Tb", 0.7388, 0.2984, 0.1], ["Tb", 0.7294, 0.9847, 0.9012], ["Tb", 0.4114, 0.939, 0.4084], ["O", 0.0923, 0.452, 0.5878], ["O", 0.1097, 0.8046, 0.6831], ["Tb", 0.8985, 0.026, 0.2364], ["O", 0.2846, 0.0233, 0.2814], ["Tb", 0.0911, 0.2878, 0.6772], ["Tb", 0.4764, 0.6424, 0.4655], ["O", 0.0538, 0.3487, 0.8836], ["Tb", 0.9587, 0.4933, 0.9778], ["O", 0.8262, 0.7034, 0.6234], ["Tb", 0.6653, 0.4143, 0.5217], ["Tb", 0.9374, 0.5525, 0.5512], ["O", 0.9779, 0.6762, 0.4074], ["O", 0.0106, 0.1945, 0.5071], ["Tb", 0.9814, 0.1475, 0.9032], ["O", 0.3573, 0.5233, 0.562], ["Tb", 0.5268, 0.9541, 0.6829], ["Tb", 0.4901, 0.4129, 0.2615], ["Tb", 0.2741, 0.4347, 0.9593], ["Tb", 0.3199, 0.1549, 0.8841], ["Tb", 0.4344, 0.2282, 0.5984], ["O", 0.1814, 0.7495, 0.2676], ["O", 0.809, 0.4587, 0.6688], ["O", 0.3368, 0.848, 0.7856], ["O", 0.0512, 0.9597, 0.3308], ["Tb", 0.164, 0.1246, 0.3984], ["O", 0.5225, 0.7478, 0.082], ["O", 0.5237, 0.0167, 0.2666], ["Tb", 0.3471, 0.6696, 0.1832], ["O", 0.9326, 0.9158, 0.5601], ["O", 0.2568, 0.7741, 0.0291], ["O", 0.7671, 0.7793, 0.8742], ["O", 0.5823, 0.3297, 0.691], ["Tb", 0.2199, 0.9677, 0.692], ["O", 0.9227, 0.9694, 0.8636], ["O", 0.9999, 0.6851, 0.8889], ["O", 0.353, 0.3267, 0.8078], ["O", 0.6647, 0.4706, 0.1578], ["Tb", 0.7421, 0.8396, 0.5015], ["O", 0.7786, 0.1829, 0.9417], ["O", 0.5207, 0.3059, 0.4318], ["Tb", 0.633, 0.1506, 0.3638], ["O", 0.3323, 0.0179, 0.0342], ["O", 0.8319, 0.4663, 0.4148], ["O", 0.5901, 0.573, 0.6126], ["O", 0.0354, 0.1792, 0.2549], ["O", 0.011, 0.9525, 0.087]]}, "structure_after_r2scan": {"lattice_angstrom": [[11.214, -0.012, -0.027], [-0.012, 11.464, -0.252], [-0.027, -0.252, 11.496]], "sites_fractional": [["O", 0.5594, 0.2397, 0.1815], ["Tb", 0.9162, 0.8408, 0.7401], ["O", 0.9124, 0.223, 0.7365], ["O", 0.7256, 0.9749, 0.6902], ["Tb", 0.4255, 0.8532, 0.9539], ["O", 0.3449, 0.5365, 0.3196], ["O", 0.7203, 0.7598, 0.3277], ["O", 0.4473, 0.7759, 0.3107], ["O", 0.7739, 0.0073, 0.3991], ["O", 0.1317, 0.4984, 0.0841], ["O", 0.0711, 0.4288, 0.3188], ["O", 0.2691, 0.2494, 0.0404], ["O", 0.2746, 0.5608, 0.8256], ["Tb", 0.7481, 0.3284, 0.7824], ["Tb", 0.5912, 0.5664, 0.0161], ["Tb", 0.1838, 0.7168, 0.8453], ["O", 0.2366, 0.9524, 0.5071], ["Tb", 0.3871, 0.1399, 0.1766], ["O", 0.5972, 0.5344, 0.3732], ["O", 0.2534, 0.2535, 0.5417], ["Tb", 0.9261, 0.2984, 0.3949], ["Tb", 0.2384, 0.4196, 0.4405], ["Tb", 0.6153, 0.8597, 0.2126], ["Tb", 0.1242, 0.3128, 0.1679], ["O", 0.1525, 0.1207, 0.8057], ["Tb", 0.1832, 0.9055, 0.1609], ["O", 0.7636, 0.2458, 0.5068], ["O", 0.8002, 0.208, 0.2604], ["O", 0.4236, 0.497, 0.079], ["O", 0.5339, 0.6162, 0.8484], ["Tb", 0.8906, 0.7924, 0.025], ["Tb", 0.0617, 0.6024, 0.243], ["O", 0.7557, 0.4781, 0.9126], ["Tb", 0.0775, 0.831, 0.4581], ["O", 0.9429, 0.3135, 0.0584], ["O", 0.5332, 0.9934, 0.8783], ["Tb", 0.4321, 0.5005, 0.7246], ["Tb", 0.7701, 0.5824, 0.2893], ["O", 0.376, 0.0769, 0.7038], ["O", 0.2822, 0.2729, 0.2905], ["O", 0.7561, 0.9349, 0.0985], ["O", 0.8988, 0.6278, 0.1317], ["Tb", 0.8532, 0.0975, 0.5871], ["Tb", 0.7093, 0.6253, 0.7589], ["O", 0.525, 0.073, 0.5208], ["O", 0.5388, 0.8272, 0.5351], ["Tb", 0.742, 0.2882, 0.1027], ["Tb", 0.7268, 0.9958, 0.9087], ["Tb", 0.4148, 0.9397, 0.4106], ["O", 0.0765, 0.4333, 0.5639], ["O", 0.1026, 0.7961, 0.6816], ["Tb", 0.9012, 0.0291, 0.2422], ["O", 0.2885, 0.0199, 0.2829], ["Tb", 0.1042, 0.2897, 0.6783], ["Tb", 0.4687, 0.6451, 0.4654], ["O", 0.0783, 0.372, 0.8625], ["Tb", 0.9627, 0.4926, 0.9689], ["O", 0.8177, 0.7134, 0.6244], ["Tb", 0.6622, 0.4228, 0.5235], ["Tb", 0.9374, 0.5626, 0.5582], ["O", 0.9684, 0.6732, 0.4033], ["O", 0.0165, 0.1805, 0.5193], ["Tb", 0.9801, 0.1735, 0.9041], ["O", 0.3437, 0.5332, 0.5611], ["Tb", 0.5283, 0.9573, 0.682], ["Tb", 0.4914, 0.4103, 0.2586], ["Tb", 0.2657, 0.4238, 0.9487], ["Tb", 0.3344, 0.1418, 0.8842], ["Tb", 0.4363, 0.2288, 0.6026], ["O", 0.1841, 0.7469, 0.2684], ["O", 0.807, 0.4721, 0.6719], ["O", 0.3275, 0.8504, 0.7899], ["O", 0.0528, 0.9584, 0.3341], ["Tb", 0.1684, 0.1197, 0.4013], ["O", 0.5281, 0.7396, 0.0836], ["O", 0.526, 0.0178, 0.2718], ["Tb", 0.3517, 0.6646, 0.1796], ["O", 0.9343, 0.9188, 0.5638], ["O", 0.2616, 0.7663, 0.0289], ["O", 0.7622, 0.7914, 0.8727], ["O", 0.5771, 0.3453, 0.6899], ["Tb", 0.2104, 0.9649, 0.6934], ["O", 0.9237, 0.9882, 0.8697], ["O", 0.9924, 0.6826, 0.8901], ["O", 0.3535, 0.3181, 0.7998], ["O", 0.6744, 0.463, 0.1603], ["Tb", 0.745, 0.844, 0.5], ["O", 0.7589, 0.1908, 0.9295], ["O", 0.5184, 0.3098, 0.4327], ["Tb", 0.6367, 0.1559, 0.3676], ["O", 0.3333, 0.0065, 0.0363], ["O", 0.8312, 0.4687, 0.424], ["O", 0.5807, 0.5819, 0.6148], ["O", 0.0373, 0.1789, 0.2682], ["O", 0.006, 0.9265, 0.1]]}, "run_times": ["r²SCAN and HSE06 on the channel's crystal in our DFT code (4 atoms): 11 s on 16 vCPUs (Intel Xeon).", "melt, quench and vibrations of the glass with PET-MAD, 6 runs (95 atoms): 2,027 to 2,539 s each on 4 vCPUs (AMD EPYC).", "r²SCAN relaxation of the glass in our DFT code, 6 runs (95 atoms): 109 to 561 s each on 16 vCPUs (AMD EPYC, Intel Xeon).", "levels of the glass in our DFT code, once with HSE06 and twice with dielectric-dependent PBE0, 6 runs (95 atoms): 208 to 405 s each on 16 vCPUs (AMD EPYC).", "melt and quench of the insulator on the channel with PET-MAD, 10 runs (277 atoms): 827 to 2,164 s each on 16 vCPUs (AMD EPYC, Intel Xeon).", "r²SCAN relaxation of the stack in our DFT code, 10 runs (367 atoms): 367 to 754 s each on 16 vCPUs (AMD EPYC, Intel Xeon)."]}